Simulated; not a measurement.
{"material": "amorphous Zr₀.₇Ta₀.₃O₂.₁₅ on 4H-SiC", "family": "amorphous insulators on GaN and silicon carbide", "design": {"channel": "4H-SiC", "host": "Zr", "guest": "Ta", "share": 0.3, "nitrogen": 0}, "what": "one cell of amorphous Zr₀.₇Ta₀.₃O₂.₁₅", "formula": "Ta10Zr23O71", "method": "Quenched from the melt with the learned potential PET-MAD, which also gave the vibrations, and relaxed with its cell in r²SCAN (our DFT code). The gap with vibrations is from one snapshot, so its difference from the gap at rest is noisy. A gap is at Γ. It passes over one filled level for every 20 anions, and up to as many empty ones that are spread over fewer than ten atoms. The optical permittivity is from r²SCAN in VASP.", "check_against_measurements": {"summary": "Barriers for holes were compared with 18 photoemission values from three groups, mostly of simple oxides on GaN. A change of insulator within one group's values was 0.63 eV off, against 1.03 eV for predicting no change, but among the metal oxides alone it was hardly better than predicting no change. Barriers for electrons failed the same check (1.6 eV off, no better than no change), and oxynitrides, the interface's own dipole and the other properties are unchecked.", "properties": {"barrier for holes": {"bar": "missed, with an error in a change of 0.63 eV, where 0.5 was allowed and predicting no change gives 1.03", "least_change_taken_as_resolved": "0.65 eV"}}, "failed": {"barrier for electrons": "an error in a change of 1.63 eV, against a bar of 0.50 and 1.60 for predicting no change"}}, "known_limit": "Against 12 measured cases on GaN and SiC, ten of this method's conduction edges were within about 0.8 eV, as often high as low. MgO's was about 3 eV too low, and that of an oxide of Al and Ti 1.5 eV too high. So a change in the barrier for electrons between insulators was no better than predicting none.", "caveats": ["By our own rule, a cell is partly crystallised if its cations' strongest Bragg peak is over half a perfect crystal's. Glassy ones have 0.15 to 0.4 of it, and some lie between.", "The hybrid's gaps of these glasses can miss those of real films by about 2 eV either way. Silica's is 9.9 eV against a measured 8.9 (Afanas'ev and Stesmans, 2000), and MgO's barriers on GaN are 2.3 eV for holes and 0.1 for electrons, against a measured 1.2 and 2.8 (Supardan and colleagues, 2019)."], "quench_ps": 13.8, "partly_crystallised": false, "density_g_cm3": 6.002, "optical_permittivity_zz": 4.426, "gap_ev": {"r2scan": 4.162, "hse06": 5.252, "dielectric_dependent_pbe0": 5.794, "dielectric_dependent_pbe0_with_vibrations": 5.595}, "cations": {"Ta": {"anions_around": 5.9, "median_bond_angstrom": 2.0}, "Zr": {"anions_around": 6.435, "median_bond_angstrom": 2.117}}, "largest_force_left_ev_angstrom": 0.041, "structure_from_learned_potential": {"lattice_angstrom": [[11.2, 0.0, 0.0], [0.0, 11.2, 0.0], [0.0, 0.0, 11.2]], "sites_fractional": [["O", 0.2729, 0.5333, 0.1393], ["O", 0.1222, 0.2432, 0.4377], ["O", 0.3792, 0.0167, 0.9326], ["O", 0.8273, 0.2723, 0.6255], ["O", 0.766, 0.4821, 0.4542], ["O", 0.006, 0.6592, 0.4065], ["O", 0.6196, 0.3443, 0.2518], ["O", 0.7492, 0.1373, 0.9789], ["Zr", 0.6461, 0.7686, 0.476], ["O", 0.0408, 0.9015, 0.3611], ["Zr", 0.6071, 0.9815, 0.6697], ["O", 0.9681, 0.8696, 0.6666], ["O", 0.3973, 0.3893, 0.0262], ["Zr", 0.7172, 0.5241, 0.8995], ["Zr", 0.0963, 0.5879, 0.5324], ["O", 0.25, 0.1639, 0.784], ["Ta", 0.3095, 0.6322, 0.2914], ["O", 0.5885, 0.1476, 0.5216], ["O", 0.7258, 0.8488, 0.0583], ["O", 0.6871, 0.8163, 0.6571], ["Ta", 0.8319, 0.1201, 0.5367], ["Zr", 0.6072, 0.7612, 0.1668], ["Zr", 0.5875, 0.0289, 0.3671], ["O", 0.3408, 0.6606, 0.9248], ["O", 0.3308, 0.2272, 0.5452], ["O", 0.3132, 0.2961, 0.2637], ["Zr", 0.5103, 0.301, 0.9086], ["O", 0.9057, 0.8708, 0.8818], ["O", 0.5199, 0.9043, 0.5172], ["O", 0.2182, 0.5481, 0.4069], ["Ta", 0.3105, 0.9938, 0.7875], ["O", 0.4206, 0.3502, 0.7431], ["O", 0.1976, 0.0586, 0.2335], ["O", 0.8166, 0.4008, 0.807], ["O", 0.5284, 0.646, 0.5375], ["O", 0.6199, 0.6157, 0.0482], ["Ta", 0.8519, 0.6168, 0.3453], ["O", 0.8434, 0.708, 0.2066], ["O", 0.9494, 0.6013, 0.6648], ["Ta", 0.6866, 0.2424, 0.1343], ["O", 0.9177, 0.4799, 0.2635], ["O", 0.3839, 0.8629, 0.7104], ["O", 0.992, 0.0807, 0.5476], ["Zr", 0.8445, 0.749, 0.7102], ["Zr", 0.8073, 0.2168, 0.8181], ["Ta", 0.2486, 0.357, 0.1258], ["Ta", 0.9589, 0.3942, 0.0792], ["O", 0.66, 0.3585, 0.9962], ["O", 0.6284, 0.861, 0.3172], ["O", 0.2261, 0.019, 0.4877], ["Zr", 0.441, 0.5677, 0.03], ["O", 0.6751, 0.0983, 0.2213], ["Zr", 0.2102, 0.7481, 0.0011], ["Zr", 0.3608, 0.0493, 0.112], ["O", 0.7984, 0.6816, 0.875], ["O", 0.1786, 0.7361, 0.2105], ["O", 0.2569, 0.2091, 0.0367], ["O", 0.0528, 0.6794, 0.9823], ["O", 0.1195, 0.3976, 0.997], ["O", 0.44, 0.5249, 0.3197], ["O", 0.5097, 0.9271, 0.1154], ["O", 0.8487, 0.2156, 0.3966], ["Zr", 0.6355, 0.9947, 0.0019], ["Ta", 0.1201, 0.899, 0.2146], ["O", 0.0824, 0.3391, 0.2039], ["O", 0.7655, 0.0687, 0.6966], ["O", 0.5374, 0.3913, 0.5452], ["O", 0.8689, 0.525, 0.0278], ["O", 0.2593, 0.9023, 0.0938], ["Ta", 0.0317, 0.9685, 0.8321], ["Zr", 0.8363, 0.4568, 0.6271], ["O", 0.6152, 0.2379, 0.771], ["O", 0.1834, 0.8719, 0.8641], ["O", 0.7445, 0.9886, 0.4751], ["O", 0.9926, 0.4341, 0.5092], ["O", 0.3454, 0.5975, 0.6594], ["O", 0.5336, 0.4998, 0.8655], ["Zr", 0.1149, 0.2363, 0.8944], ["O", 0.4327, 0.6986, 0.1617], ["O", 0.0011, 0.8813, 0.107], ["Zr", 0.0895, 0.9094, 0.5316], ["O", 0.0967, 0.3171, 0.7239], ["Zr", 0.5921, 0.4664, 0.3805], ["O", 0.1512, 0.9999, 0.6939], ["O", 0.9743, 0.1276, 0.782], ["O", 0.8135, 0.7154, 0.4945], ["O", 0.3531, 0.7609, 0.3889], ["O", 0.6921, 0.5558, 0.7009], ["Zr", 0.9792, 0.3298, 0.3626], ["Zr", 0.2711, 0.1507, 0.3738], ["Zr", 0.8923, 0.7416, 0.0279], ["Zr", 0.5001, 0.5173, 0.6801], ["O", 0.0869, 0.0634, 0.9568], ["Ta", 0.4787, 0.2369, 0.6246], ["O", 0.1794, 0.754, 0.5677], ["O", 0.6611, 0.6344, 0.3231], ["O", 0.4459, 0.0827, 0.7009], ["O", 0.5262, 0.1687, 0.0439], ["O", 0.9385, 0.2812, 0.9543], ["Zr", 0.3689, 0.7525, 0.5703], ["O", 0.6008, 0.9481, 0.8419], ["Zr", 0.1434, 0.1864, 0.6229], ["O", 0.4272, 0.0777, 0.2983], ["O", 0.8471, 0.2873, 0.161]]}, "structure_after_r2scan": {"lattice_angstrom": [[10.887, -0.063, -0.168], [-0.063, 11.573, 0.331], [-0.168, 0.331, 11.088]], "sites_fractional": [["O", 0.273, 0.5361, 0.1338], ["O", 0.1151, 0.2206, 0.4362], ["O", 0.4106, 0.0142, 0.9372], ["O", 0.8444, 0.2723, 0.6293], ["O", 0.7581, 0.4677, 0.4689], ["O", 0.9956, 0.6531, 0.4049], ["O", 0.6208, 0.3276, 0.2507], ["O", 0.7399, 0.1317, 0.9671], ["Zr", 0.6172, 0.738, 0.4802], ["O", 0.0335, 0.8998, 0.3678], ["Zr", 0.6059, 0.968, 0.6616], ["O", 0.9752, 0.8526, 0.6856], ["O", 0.4101, 0.3962, 0.039], ["Zr", 0.7252, 0.5284, 0.8928], ["Zr", 0.1122, 0.5822, 0.5442], ["O", 0.2585, 0.1535, 0.7882], ["Ta", 0.3217, 0.6179, 0.2903], ["O", 0.5844, 0.2536, 0.5001], ["O", 0.7133, 0.8514, 0.0574], ["O", 0.6905, 0.8176, 0.6372], ["Ta", 0.8199, 0.1377, 0.5322], ["Zr", 0.6219, 0.7419, 0.1723], ["Zr", 0.5859, 0.9969, 0.324], ["O", 0.3409, 0.6635, 0.9124], ["O", 0.3202, 0.2147, 0.5506], ["O", 0.3067, 0.2867, 0.2701], ["Zr", 0.5057, 0.3101, 0.9104], ["O", 0.9065, 0.9058, 0.9038], ["O", 0.516, 0.905, 0.4911], ["O", 0.217, 0.5464, 0.3983], ["Ta", 0.3302, 0.9988, 0.787], ["O", 0.3973, 0.347, 0.7554], ["O", 0.1934, 0.0563, 0.2358], ["O", 0.8139, 0.393, 0.8075], ["O", 0.4797, 0.6787, 0.5983], ["O", 0.6302, 0.6121, 0.0424], ["Ta", 0.8426, 0.6085, 0.3489], ["O", 0.8225, 0.6981, 0.1982], ["O", 0.9668, 0.5928, 0.6636], ["Ta", 0.6856, 0.2402, 0.1347], ["O", 0.896, 0.4767, 0.2742], ["O", 0.3997, 0.8803, 0.6991], ["O", 0.9726, 0.0682, 0.5434], ["Zr", 0.8409, 0.724, 0.6939], ["Zr", 0.807, 0.2134, 0.8155], ["Ta", 0.2574, 0.3629, 0.1268], ["Ta", 0.9648, 0.379, 0.0624], ["O", 0.6654, 0.3595, 0.9932], ["O", 0.6531, 0.8363, 0.3231], ["O", 0.2555, 0.9684, 0.4703], ["Zr", 0.4485, 0.57, 0.0215], ["O", 0.6962, 0.0917, 0.2126], ["Zr", 0.2309, 0.7541, 0.0137], ["Zr", 0.3557, 0.057, 0.116], ["O", 0.8123, 0.691, 0.875], ["O", 0.1922, 0.7403, 0.2228], ["O", 0.2711, 0.2151, 0.0403], ["O", 0.0605, 0.7107, 0.9932], ["O", 0.1322, 0.3866, 0.9879], ["O", 0.4439, 0.502, 0.3101], ["O", 0.5149, 0.9439, 0.1484], ["O", 0.847, 0.2352, 0.3942], ["Zr", 0.62, 0.9976, 0.9956], ["Ta", 0.1236, 0.8964, 0.2271], ["O", 0.0853, 0.3597, 0.2019], ["O", 0.7486, 0.0822, 0.6931], ["O", 0.4917, 0.4318, 0.5612], ["O", 0.8812, 0.5093, 0.0131], ["O", 0.2622, 0.9085, 0.0987], ["Ta", 0.0437, 0.97, 0.8362], ["Zr", 0.8502, 0.4532, 0.6336], ["O", 0.6079, 0.256, 0.7679], ["O", 0.2066, 0.883, 0.8654], ["O", 0.6989, 0.0363, 0.473], ["O", 0.008, 0.4281, 0.5146], ["O", 0.2547, 0.5473, 0.66], ["O", 0.5289, 0.5042, 0.8584], ["Zr", 0.1285, 0.2267, 0.8981], ["O", 0.4355, 0.7, 0.1428], ["O", 0.992, 0.8877, 0.1277], ["Zr", 0.0767, 0.9093, 0.5409], ["O", 0.1059, 0.3142, 0.7305], ["Zr", 0.5882, 0.4227, 0.3969], ["O", 0.1636, 0.0043, 0.679], ["O", 0.9903, 0.1227, 0.7729], ["O", 0.796, 0.694, 0.501], ["O", 0.4019, 0.7334, 0.3827], ["O", 0.7253, 0.57, 0.7054], ["Zr", 0.9855, 0.342, 0.3634], ["Zr", 0.2729, 0.1401, 0.3823], ["Zr", 0.8906, 0.7667, 0.0281], ["Zr", 0.4266, 0.5302, 0.6906], ["O", 0.1046, 0.0564, 0.9628], ["Ta", 0.4782, 0.258, 0.6303], ["O", 0.1755, 0.7586, 0.5549], ["O", 0.6447, 0.6163, 0.3363], ["O", 0.4634, 0.0903, 0.6878], ["O", 0.5259, 0.1759, 0.0479], ["O", 0.9489, 0.2625, 0.9471], ["Zr", 0.3522, 0.8184, 0.5343], ["O", 0.6106, 0.9362, 0.8371], ["Zr", 0.1327, 0.1901, 0.6289], ["O", 0.4268, 0.0856, 0.2952], ["O", 0.8553, 0.2827, 0.155]]}, "run_times": ["r²SCAN and HSE06 on the channel's crystal in our DFT code (8 atoms): 8 s on 16 vCPUs (Intel Xeon).", "melt, quench and vibrations of the glass with PET-MAD, 6 runs (104 atoms): 2,234 to 3,612 s each on 4 vCPUs (AMD EPYC).", "r²SCAN relaxation of the glass in our DFT code, 6 runs (104 atoms): 154 to 640 s each on 16 vCPUs (AMD EPYC, Intel Xeon).", "levels of the glass in our DFT code, once with HSE06 and twice with dielectric-dependent PBE0, 6 runs (104 atoms): 223 to 588 s each on 16 vCPUs (AMD EPYC, Intel Xeon).", "melt and quench of the insulator on the channel with PET-MAD, 10 runs (265 atoms): 1,071 to 1,588 s each on 16 vCPUs (AMD EPYC, Intel Xeon).", "r²SCAN relaxation of the stack in our DFT code, 10 runs (361 atoms): 168 to 583 s each on 16 vCPUs (Intel Xeon)."]}